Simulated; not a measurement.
{"step": "CoCp(CO)* → Co(CO)* + (Cp)*", "abbreviations": {"Cp": "cyclopentadienyl, C5H5"}, "face": "CoSi₂(111)", "about": "Part of a network of reactions for the thermal atomic layer deposition of CoSi2 on itself. The slab was cut from the crystal at rev-vdW-DF2's lattice (a = 5.349 Å), and is 10.7 Å thick, with its lowest 50% of atoms held and Si outermost. In rev-vdW-DF2 it had the lowest surface energy of 18 endings of 9 low-index faces that aren't polar, each in its smallest cell, at chemical potentials midway between those of the film's equilibria with its two neighbouring solids. In rev-vdW-DF2's tests of this slab with Cl, CO and an adatom, a finer k-mesh than the energies' moved an energy of adsorption by up to 0.02 eV (1.6%), a wider cell (where the site was the same) by 0.01 eV (1.2%), and more held layers by 0.09 eV (7.5%), where the percentages are of those energies' mean size.", "method": "Plane-wave PAW DFT in our DFT code. rev-vdW-DF2 made the structures and vibrations, from starts that learned potentials proposed, and r²SCAN+rVV10, optB88-vdW and RPBE are single points on those structures. optB88-vdW is close kin to rev-vdW-DF2, so their agreement shows little, and RPBE has no dispersion, so it binds large fragments too weakly. A star marks what is adsorbed. Each fragment is alone in its cell on a clean face, where a film that grows is crowded and rough. Energies are electronic, with no zero-point energy unless they say so. The slab is Co36Si72, with its lowest 54 atoms held, in a cell of 1.12 nm² by 27.5 Å, with a dipole correction. Its k-mesh is 2×2 shifted for structures and 3×3 shifted for energies, which are extrapolated from a Gaussian smearing of 0.2 eV. Each energy had a search for lower electronic states. rev-vdW-DF2's also tested for a magnet, and the other methods have spin only where it found one. Wavenumbers are with the slab held still, so by the reduced mass the stretch of a bond to one of its atoms is too low, by up to about half where that atom is much the lighter. Reactants and products are each at their lowest found, and apart, from runs that aren't among those timed here. Atoms count as bonded within 1.22 times the sum of their covalent radii plus 0.1 Å, and hollows of different stacking aren't told apart.", "search": "The learned potential PET-MAD began 32 scans, and refined the lowest, which it also tried at 24 other places. Another learned potential climbed from 32 copies of the lowest tops. DFT tried 2 of the lowest paths, and a lower one may exist. Moves between sites and conformers are taken to be faster than the step. One calculator jumped between all these structures, which is the likely cause of any warning on its trajectory's energy.", "known_errors": ["Against 15 barriers of small molecules on Ru, Rh, Ir and NiAl, derived from measurements (three are those of functionals that match molecular beams, one of them RPBE), the mean absolute error was 0.41 eV (46% of the mean size) in rev-vdW-DF2, 0.50 (55%) in r²SCAN+rVV10, 0.35 (39%) in optB88-vdW and 0.16 (18%) in RPBE. On average rev-vdW-DF2 put the 7 from the gas 0.56 eV (77%) too low, the 5 splittings on the surface 0.29 eV (31%) too low and the 3 recombinations 0.28 eV (22%) too high. In rev-vdW-DF2, 29 differences between them of over 0.2 eV (0.87 on average) were 58% off, and 86% had the right sign. So rev-vdW-DF2 missed our pass mark (0.2 eV and 25%, with differences under 50% off and 85% right in sign). RPBE met it. Trends between faces are barely tested. No measured case had a halogen, a precursor or a large ligand, or was on Mo or a silicide.", "In all 26 whole reactions that were checked against tabulated enthalpies (of metal halides, carbonyls and RuO₄), all four methods put the way from the gaseous precursor to the film too far uphill, by a mean 1.6 to 1.9 eV a molecule (47% to 57% of the mean size). Their spread doesn't show this error, and how it's shared among the steps is unknown.", "A random 162 steps were searched again on PET-MAD alone, about three times as hard and from another seed. In rev-vdW-DF2 its top was over 0.1 eV lower (about 14% of a typical barrier) in 24, and that much higher in 11. Only 10 of the lower ones were converged saddles that lead to the products, and those were at most 0.5 eV lower.", "As a test of the program alone, VASP made r²SCAN+rVV10 single points on the same structures for 1099 steps of smaller fragments without spin. Its barriers differed from our DFT code's by a mean 0.004 eV (0.6% of their mean size), and by at most 0.03."], "outcome": "The top is a saddle that was converged on DFT's forces, with a negative curvature along its mode. DFT relaxations from its two sides gave the structures before and after it. Those could stop at 0.05 eV/Å, so either may be a shelf and no true minimum.", "top_above_the_reactants_eV": {"rev-vdW-DF2": 0.43, "r²SCAN+rVV10": 0.5, "optB88-vdW": 0.3, "RPBE": 0.1, "range": "0.40 eV, 120% of their mean size (0.20 eV without RPBE)"}, "reaction_energy_eV": {"rev-vdW-DF2": -0.32, "r²SCAN+rVV10": -0.48, "optB88-vdW": -0.3, "RPBE": -0.45, "range": "0.18 eV, 46% of their mean size (0.18 eV without RPBE)", "signs": "agree"}, "rates": {"about": "By transition-state theory, at kT/h over the highest in free energy of the top and the two sides, with no tunnelling, diffusion or count of equivalent paths. Where two fragments meet, a constant is per site, and is to be multiplied by both coverages. The adsorbate's atoms vibrate harmonically on a rigid slab, with imaginary modes and those under 50 cm⁻¹ raised to that, which understates the entropy of what is loosely bound.", "°C": [200, 300, 400], "forward": {"rev-vdW-DF2_zero_point_change_to_the_top_eV": 0.0, "rev-vdW-DF2_prefactor_over_the_top_at_300_°C_per_s": "1.5e+13", "log10_rate_constant_per_s": {"rev-vdW-DF2": [8.5, 9.4, 10.0], "r²SCAN+rVV10": [7.8, 8.8, 9.4], "optB88-vdW": [10.0, 10.6, 11.0], "RPBE": [12.1, 12.3, 12.5], "range": [4.3, 3.5, 3.1], "range_without_RPBE": [2.2, 1.8, 1.6]}}, "backward": {"rev-vdW-DF2_zero_point_change_to_the_top_eV": 0.0, "rev-vdW-DF2_prefactor_over_the_top_at_300_°C_per_s": "6.6e+12", "log10_rate_constant_per_s": {"rev-vdW-DF2": [4.8, 6.2, 7.2], "r²SCAN+rVV10": [2.3, 4.2, 5.5], "optB88-vdW": [6.4, 7.6, 8.4], "RPBE": [7.0, 8.0, 8.8], "range": [4.7, 3.8, 3.3], "range_without_RPBE": [4.1, 3.4, 2.9]}}}, "in_rev-vdW-DF2": {"apart": {"CoCp(CO)*": "Co to 3 Co and 4 Si; C to 1 Si; C to 1 Co", "Co(CO)*": "Co to 3 Co and 4 Si", "(Cp)*": "C to 1 Si; C to 1 Co and 1 Si (×2)"}, "along_the_path": {"before": {"eV_against_the_top_on_the_structures_mesh": -0.37, "parting_Co1–C6_Å": 2.17, "bonded": "Co to 3 Co and 4 Si; C to 1 Si"}, "top": {"eV_against_the_top_on_the_structures_mesh": 0.0, "parting_Co1–C6_Å": 3.13, "bonded": "Co to 3 Co and 4 Si; C to 1 Si"}, "after": {"eV_against_the_top_on_the_structures_mesh": -0.22, "parting_Co1–C6_Å": 3.96, "bonded": "Co to 3 Co and 4 Si; C to 1 Co and 1 Si; H to 1 Co"}}, "at_the_top": {"bonds_to_the_slab_Å": {"Co1–Si(s)": [2.26, 2.27, 2.33, 2.44], "Co1–Co(s)": [2.53, 2.59, 2.59], "C4–Si(s)": [2.0]}, "own_bonds_Å": {"C2–C4": 1.48, "C4–C6": 1.48, "C6–C8": 1.37, "C2–C10": 1.37, "C8–C10": 1.44, "Co1–C12": 1.74, "C12–O13": 1.16}, "bader_charge_e": -0.75, "bader_charges_e": {"Co1": -0.05, "C2": -0.06, "C4": -0.52, "C6": -0.05, "C8": -0.02, "C10": -0.03, "C12": 0.87, "O13": -1.12}, "work_function_eV": {"clean": 5.15, "with_it": 4.92}, "d_band_centre_of_the_bonded_atoms_when_clean_eV": -1.26, "largest_move_of_a_slab_atom_Å": 0.43, "wavenumbers_cm-1": "13i 47 55 77 113 120 149 184 207 227 270 425 428 526 548 617 707 747 802 805 866 889 914 955 973 1034 1075 1104 1200 1275 1377 1404 1510 1957 2997 3106 3121 3128 3142", "structure_Å": "Co1 0.00 0.00 0.77; C2 1.48 -3.37 2.62; H3 2.09 -4.16 2.18; C4 0.06 -3.11 2.30; H5 -0.62 -3.98 2.28; C6 -0.31 -1.98 3.18; H7 -1.31 -1.57 3.24; C8 0.80 -1.59 3.88; H9 0.85 -0.76 4.59; C10 1.91 -2.44 3.54; H11 2.92 -2.36 3.93; C12 -0.03 0.86 2.28; O13 -0.06 1.51 3.24; Si(s) 0.00 -0.11 -1.57; Co(s) -1.80 -1.26 -0.61; Co(s) 1.81 -1.24 -0.60; Co(s) 0.01 2.05 -0.72; Si(s) 1.94 0.96 0.09; Si(s) 0.02 -2.41 0.42; Si(s) -1.94 0.94 0.08"}}, "run_times": ["a search for a fragment's poses with the learned potential PET-MAD (121 atoms): 1,431 s on 16 vCPUs (AMD EPYC).", "a search for a step's saddles with the learned potential PET-MAD (121 atoms): 4,105 s on 16 vCPUs (AMD EPYC).", "rev-vdW-DF2 search for a saddle and its ends in our DFT code, with the learned potential PET-MAD choosing the steps, 3 runs (121 atoms): 269 to 1,095 s each on 16 vCPUs (AMD EPYC).", "rev-vdW-DF2 relaxation of a slab in our DFT code (108 atoms): 32 s on 16 vCPUs (AMD EPYC).", "rev-vdW-DF2 single point on a slab in our DFT code, with a search for lower electronic states, 3 runs (108 to 121 atoms): 19 to 479 s each on 16 vCPUs (AMD EPYC).", "r²SCAN+rVV10 single point on a slab in our DFT code, with a search for lower electronic states, 2 runs (108 to 121 atoms): 115 to 205 s each on 16 vCPUs (AMD EPYC).", "optB88-vdW single point on a slab in our DFT code, with a search for lower electronic states, 2 runs (108 to 121 atoms): 45 to 82 s each on 16 vCPUs (AMD EPYC).", "RPBE single point on a slab in our DFT code, with a search for lower electronic states, 2 runs (108 to 121 atoms): 34 to 70 s each on 16 vCPUs (AMD EPYC).", "searches for saddles and their ends with a learned potential, and not DFT (121 atoms): 60 s on one shared H100.", "rev-vdW-DF2 force constants of an adsorbate by finite differences in our DFT code, 3 runs (121 atoms): 463 to 882 s each on 16 vCPUs (AMD EPYC)."]}